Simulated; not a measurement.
{"formula": "Be2GeSiP4", "space_group": "I-4", "property": "infrared spectrum", "method": {"name": "r²SCAN, from the harmonic vibrations at Γ and the Born charges", "program": "dft", "known_error": "In our tests of r²SCAN on 200 measured infrared and Raman lines of 41 crystals, half of the frequencies were within 1.6% and nine in ten within 7%, soft ones worst, but no intensity was compared with a measurement."}, "notes": ["By symmetry, the optical modes are 3A, seen in Raman spectra alone; and 6B + 6E, seen in both Raman and infrared spectra.", "The lines are at their harmonic, transverse frequencies. Stability away from Γ wasn't calculated. Only some are described one by one, mostly the strongest. Intensities are areas, averaged over directions and for a mole of the formula as it's written. A relative one has the largest as 100. Brackets give the direction of the field that is absorbed. Only the main shares of the kinetic energy are given. A line with no motion named may still stretch bonds."], "values": {"infrared_active_lines": 12, "strongest_line_cm-1": 579, "its_intensity_km_per_mol": 961, "total_intensity_km_per_mol": 2219, "highest_polar_longitudinal_frequency_cm-1": 617, "lines": [{"frequency_cm-1": 169, "symmetry": "E (⊥ c)", "relative_intensity": 0, "raman_active": true, "kinetic_energy": "P 44%, Ge 35%, Si 16%"}, {"frequency_cm-1": 203, "symmetry": "B (∥ c)", "relative_intensity": 4, "raman_active": true, "kinetic_energy": "Ge 48%, P 38%"}, {"frequency_cm-1": 244, "symmetry": "E (⊥ c)", "relative_intensity": 4, "raman_active": true, "kinetic_energy": "P 74%"}, {"frequency_cm-1": 370, "symmetry": "E (⊥ c)", "relative_intensity": 9, "raman_active": true, "kinetic_energy": "P 63%, Ge 29%"}, {"frequency_cm-1": 473, "symmetry": "E (⊥ c)", "relative_intensity": 18, "raman_active": true, "kinetic_energy": "Si 56%, P 32%", "motion": "stretches Si–P"}, {"frequency_cm-1": 477, "symmetry": "B (∥ c)", "relative_intensity": 13, "raman_active": true, "kinetic_energy": "P 51%, Si 47%", "motion": "stretches Si–P"}, {"frequency_cm-1": 534, "symmetry": "E (⊥ c)", "relative_intensity": 18, "raman_active": true, "kinetic_energy": "Be 83%", "motion": "stretches Be–P"}, {"frequency_cm-1": 579, "symmetry": "E (⊥ c)", "relative_intensity": 100, "raman_active": true, "kinetic_energy": "Be 77%, P 21%", "motion": "stretches Be–P"}, {"frequency_cm-1": 588, "symmetry": "B (∥ c)", "relative_intensity": 18, "raman_active": true, "kinetic_energy": "Be 83%", "motion": "stretches Be–P"}, {"frequency_cm-1": 601, "symmetry": "B (∥ c)", "relative_intensity": 40, "raman_active": true, "kinetic_energy": "Be 80%, P 19%", "motion": "stretches Be–P"}], "all_absorbing_lines_cm-1": [169, 203, 244, 256, 370, 396, 473, 477, 534, 579, 588, 601], "their_relative_intensities": [1, 4, 4, 3, 9, 3, 18, 13, 18, 100, 18, 40]}, "structure": {"cell": {"a": 5.151, "c": 10.295}, "sites": [["Be", "2a", 0, 0, 0], ["Be", "2c", 0, 0.5, 0.25], ["Ge", "2b", 0, 0, 0.5], ["Si", "2d", 0, 0.5, 0.75], ["P", "8g", 0.2306, 0.2437, 0.1274]], "relaxed_in": "r²SCAN", "starting_structure": "a calculated one from the Open Quantum Materials Database"}, "ground_state": {"method": "r²SCAN", "program": "dft", "energy_above_hull_meV_per_atom": 0, "magnetic_order": "none"}, "notes_on_the_results": {"notes": ["The Born charges, as means over directions and each element's atoms, are 1.05 for Be, 1.99 for Ge, 1.99 for Si and −1.52 for P.", "The remaining notes are on the crystal's structure and ground state.", "At its size, the gap in r²SCAN is typically 20 to 40% too narrow, by our tests, and can be under half the real one."]}, "run_times": {"this_property": ["r²SCAN DFPT Γ-point phonons, permittivity and Born charges with their ground state (8 atoms, 128 k-points, 128-point k-mesh for the field's response in a reduced basis): 1.8 min on 16 vCPUs (AMD EPYC)."]}}